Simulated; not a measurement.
{"material": "amorphous HfSiO₄", "defect": "Ce in place of Hf", "method": "These results are calculated by density functional theory, in the hybrid HSE06 unless a key names another functional. The film is modelled by 6 periodic cells, with no surface, which were chosen from 8 for a low energy, a wide gap and few dangling bonds. First the learned potential PET-MAD-S 1.6 quenched them from the melt at about 70 K/ps, with springs to keep hot anions from pairing. r²SCAN then aged each by keeping whichever of over 100 local disturbances lowered it, and r²SCAN+rVV10 relaxed it to zero stress. Plain r²SCAN then relaxed its atoms once more. Each site is a random Hf atom of a cell. The film only relaxes about the defect, and isn't melted or annealed with it, so an impurity that was there during growth may be bonded otherwise. Our plane-wave PAW DFT code relaxed each charge at fixed volume and spin, first in r²SCAN (500 eV) from distorted starts and from the neighbouring charges' structures, and then in HSE06 (450 eV) from the best of those, at Γ. Spin–orbit coupling and zero-point motion are left out. Charged cells have Kumagai and Oba's correction, and vertical levels that of Gake et al., both in our own code, with the film's dielectric constants from perturbation theory in r²SCAN, at Γ in one to three of its cells.", "known_error": "In our tests, mostly on vacancies, H and main-group guests in oxides and nitrides, a site's thermodynamic level in HSE06 moved by 0.05 eV in VASP at the same structures (root mean square), by 0.2 in a cell four times as large, and by 0.2 with 60% more starts, which moved a mean of six sites by 0.1. Most hardly moved, and a few by 1 eV or more. Those starts moved HSE06's vertical levels by 0.4 eV, and formation energies in both HSE06 and r²SCAN by 0.2, apart from two sites in Si₃N₄. Where we compared them, HSE06's gaps of such cells lay from about 1.5 eV under measured ones (SiO₂ and AlN) to about 1 over (Nb₂O₅), so whether a level near an edge is in a real film's gap isn't settled.", "check_against_measurements": "In HSE06, eleven vertical levels in amorphous oxides were 0.9 eV from measured absorption, photoemission and detrapping energies (root mean square), which misses our bar of 0.6, though an absorption also has the attraction that these leave out. The error in a change was 1.2 eV, against 2.1 for predicting none. HSE06's thermodynamic levels in two silicate glasses failed against redox potentials in melts: under 80% of pairs were in order, and changes were worse than predicting none. A melt compensates each charge and these cells don't, and the errors follow the defect's charge, by about 1 eV for each unit.", "definitions": "A level is the Fermi level at which two relaxed charges are equal in energy, whatever barrier lies between them. A vertical level keeps the atoms of its first charge, and has no attraction between electron and hole. Each method's edges are its own highest filled and lowest empty levels of the same cell with nothing added. They can be tail states, and they and the film's own traps can lie on the miscoordinated atoms that a fast quench leaves. U is the level at which a charge gains an electron less that at which it loses one. It is given only at sites where every carrier is on or beside the defect, and the spin on the Ce changes in both steps with no bond between anions made or broken, so its mean needn't be the difference of the mean levels. A carrier counts as spread if under about half of it lies in a sphere of 15 atoms' volume. So small a cell can't hold a shallow, hydrogen-like state. A state with no unpaired electron is spin-restricted. Each method has its own state of each charge, which is the lowest that it found, except that one with a spread carrier has to be 0.7 eV lower to count, and one with a carrier trapped elsewhere 0.5 eV. Charges that weren't tried can be lower, as the film itself can trap further carriers. A bond is any contact within 0.45 Å of the covalent radii's sum that no third atom bridges at over 80°. Formation energies have the Fermi level at the method's own valence edge, and exchange atoms with fcc Ce and hcp Hf. They leave out what the glass itself gained, where undoing the defect shows a gain. If the Ce held all the change, its formal valence would be the charge plus 4. An atom's spin or share is that in its Voronoi cell.", "charges_tried": ["+1", "0", "−1"], "site": "1 of 6", "place_angstrom": [2.67, 8.62, 6.15], "bonds_of_the_Hf_that_was_there_in_r2scan": "O at 2.08, O at 2.09, O at 2.12, O at 2.14, O at 2.14, O at 2.21, O at 2.37, O at 2.40 Å", "the_host_cells_atoms_by_number_of_bonds_in_r2scan": {"Hf": {"5": 2, "6": 12, "7": 2, "8": 2}, "O": {"2": 36, "3": 31, "4": 5}, "Si": {"4": 17, "5": 1}}, "structure_before_relaxing_made_from_the_r2scan_host": {"lattice_angstrom": [[11.572, 0.355, 0.356], [0.357, 11.033, -0.283], [0.352, -0.285, 11.253]], "positions_angstrom": {"Hf1": [3.25, 3.2, 6.67], "Hf2": [8.77, 5.44, 6.01], "Hf3": [0.59, 6.2, 6.61], "Hf4": [2.84, 6.57, 9.41], "Hf5": [0.67, 9.71, -0.12], "Hf6": [3.5, 2.41, 3.36], "Hf7": [0.32, 1.63, 1.77], "Hf8": [6.57, 3.13, 6.55], "Hf9": [3.47, 0.75, 0.31], "Hf10": [0.49, 3.52, 4.79], "Hf11": [5.27, 6.72, 6.67], "Hf12": [10.59, 7.65, 10.1], "Hf13": [1.68, 0.74, 9.2], "Hf14": [11.48, 4.37, 10.07], "Hf15": [1.31, 0.48, 5.88], "Hf16": [6.05, 4.79, 9.26], "Hf17": [9.54, 1.51, 6.75], "O18": [0.95, 11.45, 3.17], "O19": [2.25, 2.2, 5.0], "O20": [1.36, 9.3, 1.7], "O21": [9.23, 7.22, 6.86], "O22": [10.44, 0.63, 1.52], "O23": [2.72, 4.37, 1.02], "O24": [3.57, 7.61, -0.39], "O25": [12.03, 2.6, 9.55], "O26": [6.79, 7.86, 6.3], "O27": [2.51, 6.87, 7.48], "O28": [1.27, 7.74, 10.05], "O29": [8.77, 8.81, 4.76], "O30": [7.35, 1.3, 6.93], "O31": [4.82, 6.25, 8.56], "O32": [0.79, 5.78, 1.98], "O33": [4.19, 7.6, 5.08], "O34": [7.98, 6.93, 1.69], "O35": [8.7, 7.55, 10.51], "O36": [-0.24, 2.93, 3.08], "O37": [8.14, 6.01, 4.29], "O38": [10.87, 5.4, 5.78], "O39": [4.35, 8.7, 7.47], "O40": [11.38, 2.32, 6.17], "O41": [5.96, 10.83, 7.88], "O42": [2.33, 1.64, 7.45], "O43": [4.88, 3.63, 7.69], "O44": [1.59, -0.82, 7.57], "O45": [10.54, 9.04, 8.75], "O46": [7.94, 2.31, 10.97], "O47": [0.63, 8.27, 6.69], "O48": [7.37, 4.51, 2.29], "O49": [1.61, 0.21, 11.35], "O50": [9.88, 5.38, 2.55], "O51": [4.13, 5.16, 5.46], "O52": [1.75, 9.58, 4.54], "O53": [8.53, -0.8, 2.84], "O54": [9.13, 0.39, 5.13], "O55": [3.86, 10.68, 9.33], "O56": [8.26, 9.83, 7.06], "O57": [7.31, 3.33, 8.68], "O58": [2.26, 4.65, 9.83], "O59": [8.8, 3.46, 6.42], "O60": [4.78, 4.02, 10.45], "O61": [3.35, 6.24, 2.9], "O62": [3.01, 2.12, 10.37], "O63": [1.59, 4.37, 6.51], "O64": [11.44, 6.11, 8.83], "O65": [4.05, 9.95, 0.64], "O66": [9.31, 1.62, 8.73], "O67": [11.15, 5.99, 11.46], "O68": [11.04, 9.53, 3.81], "O69": [12.18, 10.65, 9.55], "O70": [4.76, 1.98, 5.74], "O71": [7.08, 1.96, 2.25], "O72": [11.33, 11.1, 6.94], "O73": [7.05, 5.64, 10.69], "O74": [2.15, 4.15, 3.54], "O75": [9.59, 4.01, 9.84], "O76": [5.38, 1.24, 0.36], "O77": [3.33, -0.32, 5.83], "O78": [6.33, 10.63, 5.29], "O79": [10.3, 9.41, 0.4], "O80": [6.86, 3.3, 4.59], "O81": [6.02, 8.14, 0.68], "O82": [4.99, 3.48, 2.77], "O83": [5.7, 8.91, 9.7], "O84": [4.37, 0.65, 3.6], "O85": [2.46, 1.77, 1.84], "O86": [7.9, 0.17, 0.53], "O87": [1.85, 6.72, 5.0], "O88": [11.48, 3.96, 0.87], "O89": [6.81, 5.27, 6.91], "Si90": [6.59, 3.31, 3.01], "Si91": [7.07, 10.86, 6.71], "Si92": [3.26, 3.67, 10.72], "Si93": [2.26, 5.2, 2.3], "Si94": [9.12, -0.37, 1.41], "Si95": [0.91, 9.81, 3.16], "Si96": [11.12, 5.43, 1.56], "Si97": [4.96, 9.76, 8.54], "Si98": [8.31, 8.41, 6.26], "Si99": [9.52, 10.05, 4.04], "Si100": [4.74, 8.7, -0.11], "Si101": [7.26, 7.19, 0.26], "Si102": [11.75, 9.94, 8.05], "Si103": [6.94, 1.49, 0.7], "Si104": [8.58, 2.77, 9.56], "Si105": [3.35, 6.29, 4.53], "Si106": [4.61, 0.39, 5.17], "Si107": [8.31, 5.74, 2.7], "Ce108": [2.67, 8.62, 6.15]}}, "gap_in_hse06_ev": 5.88, "gap_in_r2scan_ev": 4.72, "levels": [{"charges": "+1/0", "above_valence_edge_in_hse06_ev": 0.7, "below_conduction_edge_in_hse06_ev": 5.18, "above_valence_edge_in_r2scan_ev": 0.06, "notes_on_hse06": ["Here the spin changes on the atoms beside the Ce, and hardly on the Ce itself."]}, {"charges": "0/−1", "above_valence_edge_in_hse06_ev": 2.83, "below_conduction_edge_in_hse06_ev": 3.05, "above_valence_edge_in_r2scan_ev": 2.51}], "vertical_levels": [{"from_charge": "+1", "to_charge": "0", "above_valence_edge_in_hse06_ev": 2.18, "below_conduction_edge_in_hse06_ev": 3.7}, {"from_charge": "0", "to_charge": "−1", "above_valence_edge_in_hse06_ev": 4.24, "below_conduction_edge_in_hse06_ev": 1.64}, {"from_charge": "−1", "to_charge": "0", "above_valence_edge_in_hse06_ev": 1.58, "below_conduction_edge_in_hse06_ev": 4.3}], "states_in_hse06": [{"charge": "+1", "unpaired_electrons": 1, "carriers": "on or beside the defect", "lowest_of_the_charges_tried_at_fermi_levels": "below 0.70 eV", "formation_energy_in_r2scan_ev": 0.63, "correction_included_in_hse06_ev": 0.16, "bonds_of_the_added_Ce": "O at 2.17, O at 2.25, O at 2.26, O at 2.29, O at 2.38, O at 2.39, O at 2.41, O at 2.49 Å", "atoms_with_most_spin": [{"atom": "O44", "spin": 0.7, "from_the_added_atom_angstrom": 2.3, "bonds": "Hf at 2.17, Hf at 2.23, Ce at 2.26 Å"}, {"atom": "O77", "spin": 0.15, "from_the_added_atom_angstrom": 2.5, "bonds": "Si at 1.63, Hf at 2.15, Ce at 2.49 Å"}], "unpaired_electrons_tried_in_either_method": [1], "starts": {"HSE06": 4, "r²SCAN": 17}, "largest_force_ev_per_angstrom": 0.023, "relaxed_positions_of_atoms_that_moved_over_0.15_angstrom": {"Hf2": [8.87, 5.48, 6.16], "Hf6": [3.51, 2.78, 3.28], "Hf11": [5.48, 6.65, 6.96], "Hf16": [6.19, 4.85, 9.4], "O21": [9.4, 7.34, 6.82], "O23": [2.84, 4.45, 0.93], "O24": [3.44, 7.82, -0.31], "O27": [2.56, 6.73, 7.57], "O31": [4.98, 6.39, 8.87], "O32": [0.82, 6.02, 1.59], "O33": [4.38, 6.9, 5.24], "O34": [7.92, 6.93, 1.89], "O35": [8.61, 7.5, 10.65], "O36": [-0.49, 2.77, 3.13], "O37": [8.16, 5.95, 4.44], "O39": [4.53, 8.68, 7.54], "O43": [4.88, 4.33, 7.22], "O44": [1.93, -0.62, 7.47], "O45": [10.37, 9.08, 8.79], "O47": [0.73, 8.3, 6.85], "O48": [7.66, 4.41, 2.41], "O50": [10.01, 5.6, 2.7], "O51": [3.69, 4.41, 4.8], "O57": [7.15, 3.18, 8.72], "O60": [4.68, 3.97, 10.14], "O65": [4.13, 10.04, 0.8], "O67": [10.89, 5.94, 11.39], "O69": [12.4, 10.51, 9.34], "O70": [4.82, 1.96, 6.2], "O73": [7.06, 5.5, 10.98], "O74": [1.75, 4.18, 3.2], "O75": [9.49, 3.96, 9.69], "O77": [3.3, -0.21, 5.7], "O80": [6.68, 3.31, 4.61], "O81": [5.91, 8.05, 0.8], "O82": [5.12, 3.58, 2.52], "O83": [5.75, 8.98, 9.86], "O84": [4.47, 1.11, 3.77], "O89": [7.09, 5.36, 7.28], "Si93": [2.15, 5.31, 2.1], "Si97": [5.07, 9.78, 8.65], "Si101": [7.2, 7.14, 0.45], "Si102": [11.55, 9.86, 8.06], "Si105": [3.3, 5.95, 4.46], "Si106": [4.65, 0.59, 5.27], "Si107": [8.4, 5.75, 2.86], "Ce108": [2.86, 8.54, 6.04]}}, {"charge": "0", "unpaired_electrons": 0, "lowest_of_the_charges_tried_at_fermi_levels": "above 0.70 eV and below 2.83 eV", "formation_energy_in_r2scan_ev": 0.69, "bonds_of_the_added_Ce": "O at 2.07, O at 2.18, O at 2.29, O at 2.30, O at 2.40, O at 2.48, O at 2.49, O at 2.53 Å", "unpaired_electrons_tried_in_either_method": [0], "starts": {"HSE06": 1, "r²SCAN": 10}, "largest_force_ev_per_angstrom": 0.051, "relaxed_positions_of_atoms_that_moved_over_0.15_angstrom": {"Hf6": [3.54, 2.8, 3.31], "Hf11": [5.51, 6.83, 6.95], "O21": [9.39, 7.31, 6.82], "O24": [3.45, 7.86, -0.34], "O26": [6.93, 7.97, 6.38], "O27": [2.52, 6.75, 7.62], "O31": [4.93, 6.37, 8.82], "O32": [0.82, 6.02, 1.65], "O33": [4.39, 6.93, 5.29], "O34": [7.91, 6.89, 1.83], "O35": [8.61, 7.5, 10.62], "O36": [-0.45, 2.78, 3.14], "O39": [4.57, 8.71, 7.56], "O43": [4.88, 4.06, 7.46], "O44": [1.82, -0.73, 7.47], "O45": [10.36, 9.06, 8.82], "O47": [0.63, 8.24, 6.87], "O48": [7.68, 4.39, 2.39], "O50": [10.01, 5.59, 2.69], "O51": [3.75, 4.42, 4.88], "O56": [8.39, 9.95, 6.97], "O60": [4.69, 3.98, 10.3], "O65": [4.17, 10.05, 0.8], "O67": [10.93, 5.94, 11.41], "O69": [12.29, 10.52, 9.47], "O70": [4.83, 1.93, 6.09], "O73": [7.05, 5.51, 10.86], "O74": [1.78, 4.2, 3.28], "O77": [3.34, -0.23, 5.53], "O80": [6.71, 3.32, 4.59], "O81": [5.92, 8.02, 0.77], "O82": [5.12, 3.63, 2.52], "O83": [5.79, 9.01, 9.85], "O84": [4.56, 1.14, 3.67], "O87": [1.91, 6.57, 5.07], "O89": [7.0, 5.38, 7.14], "Si93": [2.15, 5.31, 2.17], "Si97": [5.1, 9.82, 8.65], "Si98": [8.45, 8.49, 6.24], "Si101": [7.2, 7.11, 0.39], "Si102": [11.57, 9.86, 8.1], "Si105": [3.32, 5.96, 4.53], "Si106": [4.68, 0.56, 5.16]}}, {"charge": "−1", "unpaired_electrons": 1, "carriers": "on or beside the defect", "lowest_of_the_charges_tried_at_fermi_levels": "above 2.83 eV", "formation_energy_in_r2scan_ev": 3.2, "correction_included_in_hse06_ev": 0.15, "bonds_of_the_added_Ce": "O at 2.28, O at 2.37, O at 2.37, O at 2.38, O at 2.43, O at 2.51, O at 2.52, O at 2.57 Å", "atoms_with_most_spin": [{"atom": "Ce108", "spin": 0.98}], "unpaired_electrons_tried_in_either_method": [1], "starts": {"HSE06": 2, "r²SCAN": 9}, "failed_starts_in_either_method": {"It passed its time limit.": 1}, "largest_force_ev_per_angstrom": 0.033, "relaxed_positions_of_atoms_that_moved_over_0.15_angstrom": {"Hf6": [3.53, 2.71, 3.35], "Hf11": [5.51, 6.8, 6.99], "O18": [0.83, 11.48, 2.96], "O24": [3.48, 7.85, -0.32], "O26": [6.9, 7.96, 6.37], "O27": [2.57, 6.63, 7.61], "O31": [4.96, 6.34, 8.87], "O32": [0.85, 6.0, 1.7], "O33": [4.5, 6.77, 5.27], "O36": [-0.45, 2.85, 3.12], "O39": [4.6, 8.67, 7.62], "O41": [6.09, 10.84, 7.96], "O43": [4.89, 4.06, 7.48], "O48": [7.63, 4.42, 2.38], "O50": [10.0, 5.6, 2.65], "O51": [3.78, 4.31, 4.89], "O52": [1.68, 9.75, 4.44], "O56": [8.37, 9.93, 7.0], "O60": [4.74, 3.9, 10.31], "O65": [4.18, 10.04, 0.84], "O67": [10.99, 5.99, 11.39], "O70": [4.85, 1.93, 6.1], "O73": [7.08, 5.51, 10.87], "O74": [1.82, 4.15, 3.28], "O81": [5.95, 8.03, 0.78], "O82": [5.1, 3.55, 2.55], "O83": [5.82, 9.04, 9.9], "O84": [4.51, 1.02, 3.72], "O87": [1.96, 6.44, 5.03], "O89": [7.02, 5.37, 7.15], "Si93": [2.19, 5.27, 2.18], "Si97": [5.09, 9.8, 8.68], "Si100": [4.76, 8.78, 0.02], "Si105": [3.38, 5.84, 4.52], "Si106": [4.66, 0.53, 5.24], "Ce108": [2.9, 8.57, 5.97]}}]}